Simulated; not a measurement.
{"formula": "Mg8Ir2Zn", "space_group": "C2/m", "property": "Bader charges", "method": {"name": "r²SCAN, with Bader's analysis of the density", "program": "our DFT code", "known_error": "In our tests on over 100 crystals, our DFT code's and VASP's mean charges of an element differed by 0.01 e in the median, and by about 0.3 e at most, in perchlorates, where our DFT code's match a calculation with all the electrons."}, "notes": ["Sites are numbered by element in the order of the structure's list, and are given only where an element's atoms differ by 0.05 e or more.", "A Bader charge is not an oxidation state: in a salt it's usually smaller, and in an alloy it also counts how the atoms share the space.", "Our own script averages the atoms' charges, and gives any maximum of the density on a bond between two like atoms of a non-metal or metalloid to those atoms.", "Electrons between the atoms, as in an electride, count as an atom's unless the density has a maximum there.", "The values leave out spin–orbit coupling."], "structure": {"cell": {"a": 14.461, "b": 4.439, "c": 6.748, "beta": 112.88}, "sites": [["Mg", "4i", 0.1208, 0, 0.4512], ["Mg", "4i", 0.1761, 0, 0.9166], ["Mg", "4i", 0.3321, 0, 0.7653], ["Mg", "4i", 0.4663, 0, 0.2676], ["Ir", "4i", 0.2956, 0, 0.3389], ["Zn", "2a", 0, 0, 0]], "relaxed_in": "r²SCAN", "starting_structure": "a calculated one from the Alexandria database"}, "values": {"mean_charges_e": {"Mg": 1.46, "Ir": -4.53, "Zn": -2.65}, "charges_of_unlike_sites_e": {"Mg1": 1.49, "Mg2": 1.49, "Mg3": 1.49, "Mg4": 1.39}, "mean_basin_volumes_Å3": {"Mg": 7.1, "Ir": 50.4, "Zn": 42.1}}, "ground_state": {"method": "r²SCAN", "program": "our DFT code", "energy_above_hull_meV_per_atom": 55, "magnetic_order": "none"}, "run_times": {"this_property": ["Our DFT code, r²SCAN single point with Bader charges (11 atoms, 432 k-points): 20 s on 16 vCPUs (AMD EPYC)."]}}